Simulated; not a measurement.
{"fragment": "Al(C2H5)2(acac)", "formula": "AlC9H17O2", "abbreviations": {"acac": "acetylacetonate, C5H7O2"}, "face": "NiAl(110)", "about": "Part of a network of reactions for the thermal atomic layer deposition of NiAl on itself. The slab was cut from the crystal at rev-vdW-DF2's lattice (a = 2.881 Å), and is 6.2 Å thick, with its lowest 50% of atoms held and Al and Ni outermost. In rev-vdW-DF2 it had the lowest surface energy of 8 endings of 5 low-index faces that aren't polar, each in its smallest cell, at chemical potentials midway between those of the film's equilibria with its two neighbouring solids. In rev-vdW-DF2's tests of this slab with Cl, CO and an adatom, a finer k-mesh than the energies' moved an energy of adsorption by up to 0.02 eV (1.2%), a wider cell (where the site was the same) by 0.01 eV (1.1%), and more held layers by 0.04 eV (2.9%), where the percentages are of those energies' mean size.", "method": "Plane-wave PAW DFT. rev-vdW-DF2 made the structures and vibrations, from starts that learned potentials proposed, and r²SCAN+rVV10, optB88-vdW and RPBE are single points on those structures. optB88-vdW is close kin to rev-vdW-DF2, so their agreement shows little, and RPBE has no dispersion, so it binds large fragments too weakly. A star marks what is adsorbed. Each fragment is alone in its cell on a clean face, where a film that grows is crowded and rough. Energies are electronic, with no zero-point energy unless they say so. The slab is Al56Ni56, with its lowest 56 atoms held, in a cell of 1.64 nm² by 25 Å, with a dipole correction. Its k-mesh is 2×2 shifted for structures and 3×3 for energies, which are extrapolated from a Gaussian smearing of 0.2 eV. Each energy had a search for lower electronic states. rev-vdW-DF2's also tested for a magnet, and the other methods have spin only where it found one. Free molecules and solids were relaxed in rev-vdW-DF2 too, in cells and meshes of their own, and each method has one cutoff for them and the slab. Atoms count as bonded within 1.22 times the sum of their covalent radii plus 0.1 Å, and hollows of different stacking aren't told apart. Wavenumbers are with the slab held still, so by the reduced mass the stretch of a bond to one of its atoms is too low, by up to about half where that atom is much the lighter.", "search": "The learned potential PET-MAD relaxed 112 starts, which were made by docking it at random sites. It then tried 96 changes to the lowest. Another learned potential relaxed 144 more starts. DFT relaxed 4 of the proposed structures.", "known_errors": ["Against 9 binding energies of H, O and small molecules on Ru, Rh and Ir, derived from measurements, the mean absolute error was 0.33 eV (29% of the mean size) in rev-vdW-DF2, 0.49 (43%) in r²SCAN+rVV10, 0.33 (29%) in optB88-vdW and 0.29 (25%) in RPBE. In rev-vdW-DF2, all of them were too strong. RPBE's error is mostly that of NH₃ and two alkanes, which it binds too weakly or not at all. In rev-vdW-DF2, 7 differences between them of over 0.2 eV (0.61 on average) were 25% off, and 100% had the right sign. So rev-vdW-DF2 missed our pass mark (0.2 eV and 25%, with differences under 50% off and 85% right in sign). Trends between faces are barely tested. No measured case had a halogen, a precursor or a large ligand, or was on Mo or a compound.", "In all 26 whole reactions that were checked against tabulated enthalpies (of metal halides, carbonyls and RuO₄), all four methods put the way from the gaseous precursor to the film too far uphill, by a mean 1.6 to 1.9 eV a molecule (47% to 57% of the mean size). Their spread doesn't show this error, and how it's shared among the steps is unknown.", "A random 75 early fragments were searched again, about three times as hard and from another seed. In rev-vdW-DF2 that found a state over 0.1 eV lower (3% of a mean formation energy) in 6 of them, by at most 0.8 eV. The larger ones among them had had about 50 to 65 starts on PET-MAD, where later ones have 112."], "first_starts_that_became_something_else_on_PET-MAD": {"Al(C2H5)(acac)* + C2H5*": 10}, "adsorption_energy_eV": {"reaction": "Al(C2H5)2(acac)(g) → Al(C2H5)2(acac)*", "rev-vdW-DF2": -1.07, "r²SCAN+rVV10": -1.34, "optB88-vdW": -1.14, "RPBE": 1.31, "range": "2.65 eV, 218% of their mean size (0.27 eV without RPBE)", "signs": "differ, but only by RPBE's"}, "formation_energy_eV": {"reaction": "Al(solid) + 9 CH4(g) + 2 H2O(g) → Al(C2H5)2(acac)* + 11.5 H2(g)", "rev-vdW-DF2": 5.17, "r²SCAN+rVV10": 5.8, "optB88-vdW": 4.7, "RPBE": 9.03, "range": "4.33 eV, 70% of their mean size (1.10 eV without RPBE)", "signs": "agree"}, "desorption": {"about": "Whole, by detailed balance with an ideal gas, assuming that every collision sticks with no barrier, on 15 sites a nm². It may react sooner. The adsorbate's atoms vibrate harmonically on a rigid slab, with imaginary modes and those under 50 cm⁻¹ raised to that, which understates the entropy of what is loosely bound.", "°C": [200, 300, 400], "rev-vdW-DF2_zero_point_change_on_adsorbing_eV": -0.02, "free_energy_of_adsorption_at_10_Pa_eV": {"rev-vdW-DF2": [0.55, 0.89, 1.23], "r²SCAN+rVV10": [0.28, 0.63, 0.97], "optB88-vdW": [0.48, 0.83, 1.17]}, "log10_rate_constant_per_s": {"rev-vdW-DF2": [9.6, 11.6, 12.9], "r²SCAN+rVV10": [6.8, 9.2, 10.9], "optB88-vdW": [8.9, 11.0, 12.4], "range": [2.8, 2.4, 2.0]}, "unbound_at_this_structure_or_too_weakly_bound_for_a_rate_in": ["RPBE"]}, "in_rev-vdW-DF2": {"bonded": "C to 1 Ni (×2); O to 1 Al (×2); C to 1 Al and 1 Ni", "bonds_to_the_slab_Å": {"C20–Ni(s)": [2.04], "O21–Al(s)": [1.92], "C22–Ni(s)": [2.12], "C24–Ni(s)": [2.06], "C24–Al(s)": [2.52], "O29–Al(s)": [1.86]}, "own_bonds_Å": {"Al1–C2": 1.97, "C2–C5": 1.54, "Al1–C9": 1.98, "C9–C12": 1.54, "C16–C20": 1.51, "Al1–O21": 1.89, "C20–O21": 1.44, "C20–C22": 1.43, "C22–C24": 1.48, "C24–C25": 1.52, "Al1–O29": 1.88, "C24–O29": 1.47}, "bader_charge_e": -1.4, "bader_charges_e": {"Al1": 2.37, "C2": -0.67, "C5": 0.02, "C9": -0.65, "C12": 0.03, "C16": 0.03, "C20": 0.3, "O21": -1.39, "C22": -0.16, "C24": 0.24, "C25": 0.03, "O29": -1.4}, "work_function_eV": {"clean": 4.87, "with_it": 4.49}, "d_band_centre_of_the_bonded_atoms_when_clean_eV": -1.54, "largest_move_of_a_slab_atom_Å": 0.33, "wavenumbers_cm-1": "42 56 63 71 91 102 107 123 145 155 192 203 207 220 223 223 246 260 284 294 324 329 363 413 435 491 507 548 554 573 587 624 648 699 747 758 878 886 903 919 927 934 971 978 988 997 1014 1025 1102 1154 1169 1180 1196 1219 1220 1346 1354 1356 1360 1366 1379 1403 1412 1416 1423 1431 1441 1449 1451 1459 2787 2903 2904 2911 2915 2920 2923 2941 2954 2970 2970 2978 2984 2985 2996 2997 3022", "poses_and_their_eV_above_it_on_the_structures_mesh": [["C to 1 Ni (×2); O to 1 Al (×2); C to 1 Al and 1 Ni", 0.0], ["C to 1 Al and 1 Ni; O to 1 Al (×2); C to 1 Ni (×2)", 0.01], ["C to 1 Al; C to 1 Ni; O to 1 Al", 0.23], ["C to 1 Ni (×2); O to 1 Al", 0.43]], "structure_Å": "Al1 0.00 0.00 3.05; C2 -1.30 1.47 3.05; H3 -1.69 1.64 2.02; H4 -2.19 1.17 3.63; C5 -0.72 2.79 3.59; H6 -0.35 2.68 4.62; H7 -1.46 3.61 3.59; H8 0.14 3.14 2.98; C9 0.58 -0.68 4.81; H10 1.26 -1.54 4.75; H11 1.16 0.11 5.32; C12 -0.64 -1.04 5.69; H13 -1.25 -1.83 5.24; H14 -0.34 -1.39 6.70; H15 -1.30 -0.17 5.84; C16 0.20 -3.63 2.73; H17 0.09 -3.33 3.79; H18 0.98 -4.41 2.68; H19 -0.75 -4.07 2.40; C20 0.56 -2.42 1.91; O21 -0.51 -1.45 1.96; C22 1.93 -1.99 1.89; H23 2.63 -2.73 2.31; C24 2.50 -0.63 1.80; C25 3.54 -0.31 2.87; H26 3.98 0.68 2.70; H27 4.35 -1.05 2.86; H28 3.07 -0.32 3.87; O29 1.41 0.36 1.86; Ni(s) 1.19 -2.49 -0.03; Al(s) -1.24 -1.40 0.18; Al(s) 1.11 0.50 0.03; Ni(s) 3.40 -0.61 -0.06"}, "run_times": ["a search for a fragment's poses with the learned potential PET-MAD (141 atoms): 1,468 s on 16 vCPUs (AMD EPYC).", "relaxations with a learned potential, and not DFT (141 atoms): 39 s on one shared H100.", "rev-vdW-DF2 relaxation of a slab, 5 runs (112 to 141 atoms): 39 to 961 s each on 16 vCPUs (AMD EPYC, Intel Xeon).", "rev-vdW-DF2 single point on a slab, with a search for lower electronic states, 3 runs (112 to 141 atoms): 30 to 483 s each on 16 vCPUs (AMD EPYC).", "r²SCAN+rVV10 single point on a slab, with a search for lower electronic states, 2 runs (112 to 141 atoms): 181 to 262 s each on 16 vCPUs (AMD EPYC).", "optB88-vdW single point on a slab, with a search for lower electronic states, 2 runs (112 to 141 atoms): 49 to 91 s each on 16 vCPUs (AMD EPYC).", "RPBE single point on a slab, with a search for lower electronic states, 2 runs (112 to 141 atoms): 39 to 64 s each on 16 vCPUs (AMD EPYC).", "rev-vdW-DF2 force constants of an adsorbate by finite differences in the DFT code, 5 runs (141 atoms): 1,100 to 4,565 s each on 16 vCPUs (AMD EPYC, Intel Xeon)."]}